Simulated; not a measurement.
{"formula": "Rb2PtNp3O12", "space_group": "R-3m", "property": "effective masses", "method": {"name": "r²SCAN without spin–orbit coupling or phonons, as the bare bands' conductivity masses, averaged over each edge's carriers at 300 K", "program": "The DFT code and BoltzTraP2 26.3.1", "known_error": "We have no test on magnets or on f bands, whose masses depend strongly on the functional."}, "notes": ["A carrier's mass is the harmonic mean over directions.", "The distance to the next band is the least at one k-point, among the states within 0.1 eV of the edge.", "The masses are averaged over magnetic domains.", "A density-of-states mass is that of one band with both spins which would hold as many carriers.", "The moments are held in their order, which a real crystal may have lost at 300 K. Another order, even of nearly the same energy, can halve or double a heavy mass.", "In reality an actinide's 5f bands are much changed by spin–orbit coupling and by correlation, which are left out, so the figures for any edge that is made of them are only a rough guide.", "Coordinates of k are in the reciprocal axes of the conventional cell.", "The remaining notes are on the crystal's structure and ground state.", "A partly filled 5f shell has several states in r²SCAN, and a calculation can end in one that is up to 0.1 eV per atom above the lowest, with another gap and another ranking of the magnetic orders.", "The ground state's moments on neptunium are the spins alone, without the orbital moments that spin–orbit coupling brings. The real moments on neptunium, and their order, may be quite different, or they may vanish.", "r²SCAN puts the filled 5f levels of neptunium too high and the empty ones too low, so the real gap may be much wider than r²SCAN's, as it was by 1.5 to 2 eV in our tests of three dioxides.", "With spin–orbit coupling a gap in r²SCAN is usually too narrow, so it needn't be nearer the real one than the gap without.", "r²SCAN can choose the wrong magnetic order, or give one to a crystal that really has none."], "caution": "Some of these results are doubtful; see the notes after them.", "structure": {"cell": {"a": 7.794, "c": 17.801}, "sites": [["Rb", "6c", 0, 0, 0.3677], ["Pt", "3a", 0, 0, 0], ["Np", "9d", 0.5, 0, 0.5], ["O", "18h", 0.1233, 0.8767, 0.9399], ["O", "18h", 0.1274, 0.8726, 0.1943]], "relaxed_in": "r²SCAN", "starting_structure": "a calculated one from the Alexandria database"}, "values": {"electron_mass_mₑ": 2.1, "electron_masses_by_direction_mₑ": {"in the ab plane": 3.1, "along c": 1.3}, "electron_density_of_states_mass_mₑ": 2.0, "effective_density_of_conduction_states_at_300_K_per_cm3": 6.9e+19, "conduction_bottom_at": "zone-boundary point k = (0, 0, 1.5)", "distance_to_the_next_conduction_band_of_its_spin_eV": 0.09, "distance_to_the_conduction_bottom_of_the_other_spin_eV": 0.07, "hole_mass_mₑ": 2.4, "hole_masses_by_direction_mₑ": {"in the ab plane": 2.1, "along c": 3.4}, "hole_density_of_states_mass_mₑ": 1.8, "effective_density_of_valence_states_at_300_K_per_cm3": 6.2e+19, "valence_top_at": "zone-boundary point k = (0, 0, 1.5)", "distance_to_the_next_valence_band_of_its_spin_eV": 0.04, "distance_to_the_valence_top_of_the_other_spin_eV": 0.01}, "ground_state": {"method": "r²SCAN", "program": "dft", "energy_above_hull_meV_per_atom": 34, "magnetic_order": "ferrimagnetic", "kind_of_order_is_decided_in_this_method": false}, "notes_on_the_results": {"notes": ["The gap of these bands, 1.35 eV, is well under HSE06's, 2.57, so their edges may be other states than the real ones, or have other shapes.", "The remaining notes are on the crystal's structure and ground state.", "The magnetic order is undecided, since the lowest states are too close to rank with confidence.", "The gap depends on the order: in r²SCAN and on the same k-points, another state, with opposed spins and no net moment, has a gap that is 0.07 eV wider."]}, "run_times": {"this_property": ["r²SCAN single point with band energies, 4 runs (18 atoms, 6×6×6 k-mesh, spin-polarised): from 1.9 min (bands at 70 k-points) to 3.5 min (bands at 320 k-points) on 16 vCPUs (Intel Xeon), summing to 11 min.", "BoltzTraP2, band interpolation and Boltzmann transport (18 atoms, 16 bands, 325 irreducible k-points): 7 s on 4 vCPUs (AMD EPYC).", "Together these used 3.0 vCPU-hours."]}}